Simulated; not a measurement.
{"formula": "C16H14CuO6", "space_group": "P2_1/c", "property": "electric field gradients and quadrupole couplings", "method": {"name": "r²SCAN+rVV10", "program": "dft", "known_error": "In our tests on 74 crystals, none a known magnet or with a U, 83 quadrupole couplings lay typically 10% from the measured ones, but small ones can be far off, and in four salts with nearly degenerate d orbitals Fe's Mössbauer splittings were mostly 1.6 to 3 times too large."}, "notes": ["The gradients are for atoms at rest. Vzz is the tensor's principal value of largest size. A coupling is the size of eQVzz/h, for the isotope's tabulated quadrupole moment Q (Stone, IAEA, INDC(NDS)-0833, 2021). A site's number counts its element's sites in the structure's order.", "The gradients are those of the magnetic state, whose order, uneven filling of the orbitals or slight distortion can give a site a gradient or an asymmetry that the structure's symmetry forbids. Where it makes a site's atoms differ, the largest is given. An NQR line leaves out the hyperfine field of that order, which would split it.", "Our tests had no ²H. Where water or a CH₃, NH₃ or NH₄ group turns, a measured coupling is an average, and can be far smaller.", "The remaining notes are on the crystal's structure and ground state.", "r²SCAN binds monovalent Cu in oxides too weakly against divalent Cu and the metal, by about 0.1 eV for each Cu atom in our test against measurement. So it makes Cu₂O unstable against CuO and Cu, though the real one is stable.", "Without a U, the gap in r²SCAN+rVV10 of a compound with moments on an open d shell can be several times too narrow.", "r²SCAN+rVV10 can choose the wrong magnetic order, or give one to a crystal that really has none."], "caution": "Some of these results are doubtful; see the notes after them.", "values": {"sites": {"Cu": {"Vzz_1e21_V_per_m2": -16.9, "asymmetry": 0.45, "Vzz_axis": "at 89° to its shortest bond (to O)", "isotope": "63Cu", "quadrupole_coupling_size_MHz": 90.0, "highest_NQR_line_MHz": 46.5}, "H1": {"Vzz_1e21_V_per_m2": 3.08, "asymmetry": 0.17, "isotope": "2H", "quadrupole_coupling_size_MHz": 0.213, "highest_NQR_line_MHz": 0.169}, "H2": {"Vzz_1e21_V_per_m2": 2.58, "asymmetry": 0.06, "isotope": "2H", "quadrupole_coupling_size_MHz": 0.178, "highest_NQR_line_MHz": 0.136}, "H3": {"Vzz_1e21_V_per_m2": 2.73, "asymmetry": 0.08, "isotope": "2H", "quadrupole_coupling_size_MHz": 0.189, "highest_NQR_line_MHz": 0.145}, "H4": {"Vzz_1e21_V_per_m2": 2.83, "asymmetry": 0.07, "isotope": "2H", "quadrupole_coupling_size_MHz": 0.196, "highest_NQR_line_MHz": 0.15}, "H5": {"Vzz_1e21_V_per_m2": 2.87, "asymmetry": 0.06, "isotope": "2H", "quadrupole_coupling_size_MHz": 0.198, "highest_NQR_line_MHz": 0.152}, "H6": {"Vzz_1e21_V_per_m2": 2.88, "asymmetry": 0.06, "isotope": "2H", "quadrupole_coupling_size_MHz": 0.199, "highest_NQR_line_MHz": 0.152}, "H7": {"Vzz_1e21_V_per_m2": 2.87, "asymmetry": 0.06, "isotope": "2H", "quadrupole_coupling_size_MHz": 0.198, "highest_NQR_line_MHz": 0.152}, "C1": {"Vzz_1e21_V_per_m2": 3.95, "asymmetry": 0.58}, "C2": {"Vzz_1e21_V_per_m2": 4.43, "asymmetry": 0.29}, "C3": {"Vzz_1e21_V_per_m2": 2.3, "asymmetry": 0.75}, "C4": {"Vzz_1e21_V_per_m2": 3.13, "asymmetry": 0.07}, "C5": {"Vzz_1e21_V_per_m2": 3.12, "asymmetry": 0.09}, "C6": {"Vzz_1e21_V_per_m2": 3.02, "asymmetry": 0.12}, "C7": {"Vzz_1e21_V_per_m2": 2.89, "asymmetry": 0.18}, "C8": {"Vzz_1e21_V_per_m2": 3.03, "asymmetry": 0.13}, "O1": {"Vzz_1e21_V_per_m2": 10.3, "asymmetry": 0.77, "isotope": "17O", "quadrupole_coupling_size_MHz": 6.4, "highest_NQR_line_MHz": 1.76}, "O2": {"Vzz_1e21_V_per_m2": -14.8, "asymmetry": 0.89, "isotope": "17O", "quadrupole_coupling_size_MHz": 9.14, "highest_NQR_line_MHz": 2.46}, "O3": {"Vzz_1e21_V_per_m2": -13.1, "asymmetry": 0.31, "isotope": "17O", "quadrupole_coupling_size_MHz": 8.09, "highest_NQR_line_MHz": 2.38}}}, "structure": {"cell": {"a": 15.272, "b": 4.831, "c": 9.306, "beta": 101.71}, "sites": [["Cu", "2a", 0, 0, 0], ["H", "4e", 0.0761, 0.0754, 0.6262], ["H", "4e", 0.1283, 0.2615, 0.3386], ["H", "4e", 0.2194, 0.7479, 0.5976], ["H", "4e", 0.2751, 0.1242, 0.9322], ["H", "4e", 0.3804, 0.6721, 0.1196], ["H", "4e", 0.4375, 0.2046, 0.9554], ["H", "4e", 0.4906, 0.5593, 0.799], ["C", "4e", 0.0916, 0.6515, 0.7732], ["C", "4e", 0.1385, 0.119, 0.2527], ["C", "4e", 0.237, 0.0692, 0.2642], ["C", "4e", 0.267, 0.63, 0.6767], ["C", "4e", 0.2987, 0.2212, 0.3645], ["C", "4e", 0.358, 0.6739, 0.689], ["C", "4e", 0.3899, 0.1753, 0.3773], ["C", "4e", 0.4196, 0.5224, 0.7895], ["O", "4e", 0.0375, 0.7472, 0.1598], ["O", "4e", 0.0983, 0.2369, 0.1109], ["O", "4e", 0.1085, 0.7313, 0.393]], "relaxed_in": "r²SCAN+rVV10", "starting_structure": "a measured one from the Crystallography Open Database"}, "ground_state": {"method": "r²SCAN+rVV10", "program": "dft", "energy_above_hull_meV_per_atom": 205, "magnetic_order": "ferromagnetic", "kind_of_order_is_decided_in_this_method": false}, "notes_on_the_results": {"notes": ["By Löwdin's projections, Cu's d orbitals hold 9.27 electrons, and dxy + dx²−y² − (dxz + dyz)/2 − dz² is −0.63, with z along the axis of Vzz. These counts move charge from anions to cations, so they compare only between sites with like neighbours, and to about 0.03 electron. A positive imbalance makes Vzz more positive, but uneven p orbitals, which aren't counted, often outweigh it.", "Where the asymmetry is near 1, Vzz's sign and axis say little.", "The remaining notes are on the crystal's structure and ground state.", "The magnetic order is undecided, since the lowest states are too close to rank with confidence."]}, "run_times": {"this_property": ["r²SCAN+rVV10 single point with electric field gradients (74 atoms, 60 k-points, spin-polarised): 50 s on 16 vCPUs (AMD EPYC).", "r²SCAN+rVV10 single point (74 atoms, 60 k-points, spin-polarised): 88 s on 16 vCPUs (AMD EPYC).", "Together these used 37 vCPU-minutes."]}}